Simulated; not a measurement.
{"film": "ScSi", "face": "ScSi(010)", "precursor": "Sc(N(CH3)2)3", "co_reactants": ["SiCl4", "H2"], "about": "A calculated cycle of thermal atomic layer deposition (ALD), in growth on one face of the film itself, so it says nothing of nucleation on another material. Its values are calculated, and use a measurement only where they say so. The precursor and the process may never have been tried, and volatility wasn't calculated. * marks an adsorbed species, (g) a gas and (s) a solid. Formulas show which atoms are joined, and no multiple bonds.", "caveat": "In rev-vdW-DF2's tests of this slab with Cl, CO and an adatom, a finer k-mesh than the energies' moved an energy of adsorption by up to 0.01 eV (0.6%), a wider cell (where the site was the same) by 0.007 eV (0.3%), and more held layers by 0.02 eV (1.1%), where the percentages are of those energies' mean size. Its low work function can bring the program's warning of density in the vacuum, but 7.5 Å more vacuum moved the energies of HN(CH₃)₂, CH₃ and Br by at most 0.001 eV (0.1% of their binding).", "series": ["Thermal ALD on ScSi(010) with SiCl4 and then H2, in which the metal's precursor changes", "Thermal ALD on ScSi(010) from Sc(N(CH3)2)3, in which the co-reactant changes", "Thermal ALD from Sc(N(CH3)2)3 and SiCl4 and then H2, in which the film or its face changes"], "conditions": "Sc(N(CH3)2)3 at 10 Pa for 2 s, then SiCl4 at 100 Pa for 10 s, then H2 at 100 Pa for 10 s, each followed by 5 s in vacuum. Single Sc(N(CH3)2)3 units are in equilibrium with larger molecules, which are taken to land as such units with no barrier.", "method": {"slab": "The slab was cut from the crystal at rev-vdW-DF2's lattice (a = 3.975, b = 9.870, c = 3.658 Å), and is 7.6 Å thick, with its lowest 50% of atoms held and Sc and Si outermost. In rev-vdW-DF2 it had the lowest surface energy of 26 endings of 9 low-index faces that aren't polar, each in its smallest cell, at chemical potentials midway between those of the film's equilibria with its two neighbouring solids.", "dft": "Plane-wave PAW DFT in our DFT code. Each adsorbed fragment and each step was calculated alone on a slab about 11 to 14 Å wide. Learned potentials proposed poses and paths, and rev-vdW-DF2 gave the structures and the adsorbates' harmonic vibrations. r²SCAN+rVV10, optB88-vdW and RPBE are single points on those. optB88-vdW is close kin to rev-vdW-DF2, so their agreement shows little. RPBE has no dispersion, and can leave a molecule unbound on those structures, which acts as a false barrier to its landing, so its kinetics means little for bulky precursors.", "network": "The steps were listed by rule: the loss of each ligand, the scissions of small fragments, chosen transfers of H and of ligands, and the ways to volatile products. A step outside that list may be faster. A metal complex or silane that any of our cycles doses is taken only in the pose in which it lands, even where a step makes it on the face. Some have a form that is lower by 0.2 to about 2 eV, so such a step can be far too slow. A larger ligand breaks down only by the one or two routes that a rough search with the learned potential PET-MAD found easiest, and takes H in one order. That choice matters: for one Ru precursor, adding other cycles' carbon fragments cut the growth 7 to 600 times, and the precursor's own deposition thousands of times.", "rates": "Harmonic transition-state theory, on the adsorbates' own modes less a saddle's lowest, with those under 50 cm⁻¹ raised to that, and ideal gases with their full entropy. There's no tunnelling, and equivalent paths count once. Diffusion and a molecule's landing in its adsorbed state are assumed to have no barrier. An atom joins or leaves a solid, with no barrier, as a bare adatom. On a flat face a lone one usually lies well above the solid, so the last ligand may leave more easily at a real step or island. A metal atom can also do so with one of the face's O, as at a kink, and in a further run with one halogen. Either can give etching, which may or may not be real. Where DFT's layers of a compound film's own elements, or of Al or Zn, gather into islands, atoms also pass straight between those and the solids, which can speed etching as well as growth, though a step's values are a lone adatom's. Other atoms first have to leave theirs.", "simulation": "Our own mean-field rate equations, with 15 sites a nm² and nothing fitted to measurements, ran from the clean face for up to 100 cycles. Residues can go on building up for thousands, so even a growth that isn't marked as still changing may later fall, or stop. By-products never return, one with a metal, Si or B but no C or H leaves no faster than its vapour pressure in that functional allows (where it isn't also a reactant, and the calculated solids and 100 Pa of O2 can make it up; RPBE's is often many powers of ten above the others', and can give false etching), and the face keeps its structure. In a cycle, residues stay on top and block the face, and a solid that their chemical potentials favour is only noted. The precursor was also run by itself, on the steps that all its cycles on this face share, and once more with its metal's carbides, nitrides, oxides and phosphides free to grow and one atomic layer of the film within reach. Any carbon of its own can also become graphite, with no barrier, in a third such run, and in no other. In those three its own O, and its N except on a nitride, are crowded as its other fragments are. No other solid has a surface of its own, so the model can miss the growth of an oxide that ends a real window. The cycles ended sooner only where they repeated exactly, or were very slow to integrate. Any others are marked as still changing if their deposit varied by over 5% plus 0.005 atoms a nm² in the last 30, unless they swing. A swing's mean can depend on the time steps. The metal and each calculated compound of the film's two elements can grow, with no barrier to nucleation or to mixing, though a bare metal atom reaches a compound only through its pure solid, and one atomic layer of the earlier film can react in each cycle, or in the whole of a reactant's run by itself. Many windows rest on that depth. Si or B that nothing takes up stays adsorbed, so its dose limits itself by assumption. Bare foreign adatoms that are under 1e-20 a site name no solid, unless the face also holds islands of them, or bare carbon chains.", "crowding": "A fragment's binding weakens as in DFT's layers of it, or of one with the same two or more atoms other than H, and steeply beyond the densest, which a small cell can make too sharp for a large ligand. Any other, and NH3, is raised by the layer's spreading pressure times its van der Waals footprint, and if it's volatile by at most its binding. Any attraction in DFT's layers is left out, unless single atoms gather into islands. A gas with a calculated vapour pressure counts as volatile above 1e-4 Pa, a sharp switch that can itself start or stop the growth. Only this cycle's own layers lend their curves, so another cycle on this face may crowd the same fragment differently. A molecule that may lie on top of the layer takes almost no room, so one that evaporates slowly can pile up past a layer. A metal complex's saddle is raised as its reactants are, and any other by the mean of its two sides. There are no hydrogen bonds between unlike species, so NH3 and H2O are hindered too much. In 5678 of our rev-vdW-DF2 calculations of a fragment or a saddle in a layer of another, made after this rule was chosen, the mean rise was 0.52 eV, and 0.80 eV by this rule, whose mean error was 0.50 eV (77% of the rises' mean size). 40% of those layers were of O, CO, Cl or F, and 75% on pure metals. A full layer can jam, since a step's products need their whole size in it, which can give a false lack of growth. Growth can be very sensitive to those sizes: making one residue 7% smaller cut one cycle's a hundredfold, and giving fragments that differ only in H their own sizes, in place of one, moved some onsets by over 200 K, in several functionals alike. The model also assumes that H crowds only H, that bare metal atoms crowd only each other, that a co-reactant's own O, N, halogen, Si, B, Al or Zn species crowd only each other (but for O beside a halide or oxide precursor), and that all the rest crowd each other. In DFT's layers those groups do crowd each other. The assumption stands in for a real layer's defects and for reactions on top of it, so the groups' amounts can add up to more than a real face holds. One further run has a single group. Where a layer was calculated in two cells, and its lone fragment binds more strongly in the wider one than in the narrower, that gain is left out, as is any smaller repulsion."}, "checks_against_measurements": ["This model missed our pass mark against published processes (70% of each outcome right, and temperatures within 50 K, better than guessing their median and 75% in order). So did an earlier version, whose cases guided its changes. It ran at its own doses, on flat faces, and is fitted to no case, but wasn't built blind to any. Growth counted, self-limited or not, at any temperature that the paper tried, unless one foreign solid stayed favoured. The figures are rev-vdW-DF2's. Its new cases are too few for a pass. Of 6 processes that grew the metal, it grew it in 3, but all of those are just old cases with one more dose. In 6 that grew an oxide or a nitride, it grew no metal, but nothing else either. For 7 precursors, its temperatures of decomposition were a mean 219 K from the published ones (42% of the absolute temperature; +162 K with its sign), or 120 K (23%; +40 K) if their carbon can become graphite, against 85 K for guessing their median. Many of the published ones are only upper bounds, and one is disputed. On the old cases, which are no test of the changes, it grew the metal in 19 of the 24 that did (RPBE in 4, and rev-vdW-DF2 in 2 if every adsorbate crowds every other), and wrongly in 3 of the 11 that didn't. It was off by 78 K (16%; +58 K) in 18 lowest reported temperatures of growth, against 47 K for guessing, and by 267 K (50%; +255 K) in 8 of decomposition, or 126 K (24%; +37 K) with graphite, against 86 K. Temperatures outside 50 to 650 °C count as those ends, and without graphite 9 of the 15 precursors didn't decompose below 650 °C. Most of the processes that grew the metal burn the ligands of Ru, Rh or Ir, and none confirms the model's growth from a chloride, or of a silicide or an aluminide.", "The model also missed our pass mark on published processes for Co, Cu, Ni, Pt, W and four nitrides, with no silicide or aluminide among them. They were listed beforehand, but the model was then changed after runs on closely related cycles, and a few weren't calculated. In rev-vdW-DF2 it grew the metal in 13 of 15 that did (7 if every adsorbate crowds every other, and 4 in RPBE), though two of those were only a Cu precursor's own decomposition. The count stayed at 13 until more of nitrogen's steps were added, which made it 14, but that came after these results had been seen, so the gain is no test. It grew the metal in just 2 of 12 more that had been set aside as poorer tests. It grew a conducting nitride in 2 of 10 that did, and only from 450 °C. Of 28 that gave an oxide, another nitride or nothing, it wrongly grew the conductor in 11 (4 with that crowding), and nothing in 14. With O₂ or O₃ as the only co-reactant, all 12 processes of Co, Cu, Ni and W really gave oxides, but it gave the metal in 7. It was off by a mean 122 K (23% of the absolute temperature; +89 K with its sign) in 11 lowest reported temperatures of growth, most of all on the nitrides, against 79 K for guessing their median. In 11 temperatures of decomposition, many only bounds and none on Cu or Ni, it was off by 264 K (51%; +264 K), or 135 K (26%; +84 K) with graphite, against 66 K. Those figures count as 650 °C the 2 that didn't grow below that, and the 7 that didn't decompose (1 with graphite).", "Against the tabulated enthalpies of 26 whole reactions of 12 precursors (halides, carbonyls and RuO₄), for each molecule of precursor, the mean absolute error was 1.57 eV (47% of the mean size) in rev-vdW-DF2, 1.59 (47%) in r²SCAN+rVV10, 1.94 (57%) in optB88-vdW and 1.76 (52%) in RPBE. Every one was too far uphill in every method, so the methods' spread doesn't show this error. VASP repeated three of them in all but RPBE, and was a further 0.05 to 0.36 eV uphill (2% to 13% of the error). In rev-vdW-DF2, 93 differences between them of over 0.3 eV (5.1 on average) were 15% off, and 95% had the right sign. So rev-vdW-DF2 missed our pass mark (0.5 eV and 15%). For 3 that burn two precursors' ligands, the mean absolute error was 5.53 eV (8.9% of the mean size) in rev-vdW-DF2, 4.46 (7.1%) in r²SCAN+rVV10, 5.67 (9.1%) in optB88-vdW and 4.88 (7.8%) in RPBE. So rev-vdW-DF2 missed our pass mark (the same).", "Against 15 barriers of small molecules on Ru, Rh, Ir and NiAl, derived from measurements (three are those of functionals that match molecular beams, one of them RPBE), the mean absolute error was 0.41 eV (46% of the mean size) in rev-vdW-DF2, 0.50 (55%) in r²SCAN+rVV10, 0.35 (39%) in optB88-vdW and 0.16 (18%) in RPBE. On average rev-vdW-DF2 put the 7 from the gas 0.56 eV (77%) too low, the 5 splittings on the surface 0.29 eV (31%) too low and the 3 recombinations 0.28 eV (22%) too high. In rev-vdW-DF2, 29 differences between them of over 0.2 eV (0.87 on average) were 58% off, and 86% had the right sign. So rev-vdW-DF2 missed our pass mark (0.2 eV and 25%, with differences under 50% off and 85% right in sign). RPBE met it. Trends between faces are barely tested. No measured case had a halogen, a precursor or a large ligand, or was on Mo or a silicide.", "Against 9 binding energies of H, O and small molecules on Ru, Rh and Ir, derived from measurements, the mean absolute error was 0.33 eV (29% of the mean size) in rev-vdW-DF2, 0.49 (43%) in r²SCAN+rVV10, 0.33 (29%) in optB88-vdW and 0.29 (25%) in RPBE. In rev-vdW-DF2, all of them were too strong. RPBE's error is mostly that of NH₃ and two alkanes, which it binds too weakly or not at all. In rev-vdW-DF2, 7 differences between them of over 0.2 eV (0.61 on average) were 25% off, and 100% had the right sign. So rev-vdW-DF2 missed our pass mark (0.2 eV and 25%, with differences under 50% off and 85% right in sign). Trends between faces are barely tested. No measured case had a halogen, a precursor or a large ligand, or was on Mo or a compound."], "this_network": {"fragments": 77, "steps": {"with a saddle": 100, "with no saddle on their lowest proposed path": 9, "with an estimated top": 6, "dropped, since a fragment of theirs falls apart by itself": 4, "left out for want of a value": 2}, "layers": 17, "left_out": ["SiCl* + H* → HCl* + Si*", "SiHCl* → SiCl* + H*"]}, "how_steps_are_given": "Each functional's list is the reaction energy and the barrier (electronic, in eV), and log10 of the rate constant per second at 200, 300 and 400 °C. All are for the bare face, and count from reactants that lie apart, so crowding changes them. A rate is the constant times each reactant's coverage, and a landing's is for one site at its dose's pressure. The bonds and the prefactor are rev-vdW-DF2's, and the prefactor goes with the electronic barrier at 300 °C. The lists of fastest steps rank only scissions, chosen transfers and desorption, and not additions or most other reverse steps, which may be faster.", "cycle": {"simulation": "rev-vdW-DF2's at 425 °C", "outcome": "self-limited growth, off the film's composition, with solid ScN favoured; the precursor by itself deposits more if its residues can form Sc2C3", "its last cycle's balance for each Sc atom, to two figures, without traces but with side reactions, which an endless supply of gas can make huge": "0.45 [Sc(N(CH3)2)3]2(g) + 0.89 Sc(N(CH3)2)3(g) + 3.3 SiCl4(g) → 0.2 Sc5Si3(s) + 0.79 ScCl3(g) + 2.3 CH3NCH2(g) + 2.7 SiCl2(g) + 0.23 C2H4(g) + 1.8 C2H2(g) + 1.9 HCN(g) + 3.9 H2(g) + 0.63 N2(g) + 0.32 CH4(g) + 5.5 HCl(g)", "doubt": "For its gases to leave at 425 °C, the model's crowding has to weaken their binding: ScCl3's by at least 1.4 eV. On a real face they may stay, or react in another way.", "route": "One closed route along that cycle's net flows, for one unit of Sc5Si3. Others run beside it, so its net reaction needn't be the balance. On balance this route takes up no H2.", "net": {"reaction": "5/2 [Sc(N(CH3)2)3]2(g) + 9/2 SiCl4(g) → Sc5Si3(s) + 15 CH3NCH2(g) + 3/2 SiCl2(g) + 15 HCl(g)", "electronic energy, and free energy at 200, 300 and 400 °C with each gas at 1 bar, in eV": {"rev-vdW-DF2": [35.67, 15.46, 11.78, 8.1], "r²SCAN+rVV10": [39.25, 19.04, 15.36, 11.68], "optB88-vdW": [37.06, 16.85, 13.17, 9.49], "RPBE": [29.94, 9.73, 6.05, 2.37]}, "agreement": "The functionals agree on the sign at 300 °C, where they differ by up to 9.31 eV, or 80% of its mean size.", "by_other_methods": {"about": "Enthalpy at 298 K, partly from measurement. The gases and the solid's free atoms are in each method, in Gaussians, with rev-vdW-DF2's vibrations. The atoms condense by their elements' measured enthalpies of sublimation (CRC Handbook, 2000), and a compound forms from its elements in rev-vdW-DF2. It has no spin–orbit coupling, whose lowering of a heavy atom would put deposition further downhill. No rate or simulation uses it. Against the tabulated enthalpies of 12 reductions of gaseous halides and oxides by H₂, the mean absolute error was 0.46 eV (20% of the mean size) in ωB97M-V, 0.55 (23%) in ωB97M(2) and 0.35 (15%) in CCSD(T). So ωB97M-V missed our pass mark (0.5 eV and 15%). On the 26 reactions by which the slabs' methods were checked, the mean absolute error was 0.72 eV (21% of the mean size) in ωB97M-V, 0.85 (25%) in ωB97M(2) and 0.32 (9.4%) in CCSD(T). On the 3 that burn ligands, the mean absolute error was 1.68 eV (2.7% of the mean size) in ωB97M-V, 1.68 (2.7%) in ωB97M(2) and 0.32 (2.1%) in CCSD(T) (on the 1 that gave a value). No scored case had Rh or Ir.", "enthalpy_at_25_°C_eV": {"ωB97M-V": 33.76, "ωB97M(2)": 34.07}}}, "doses": [{"dose": "Sc(N(CH3)2)3", "sum": "5/2 [Sc(N(CH3)2)3]2(g) → 5 Sc(CH3NCH2)(N(CH3)2)* + 5 CH3NCH2(g) + 10 H*", "steps": [{"step": "[Sc(N(CH3)2)3]2(g) → 2 Sc(N(CH3)2)3*", "times": "5/2", "rev-vdW-DF2": [-5.22, 0.0, 3.6, 3.6, 3.6], "r²SCAN+rVV10": [-5.5, 0.0, 3.6, 3.6, 3.6], "optB88-vdW": [-5.48, 0.0, 3.6, 3.6, 3.6], "RPBE": [-1.98, 0.0, 3.5, 2.1, 0.3]}, {"step": "Sc(N(CH3)2)3* → Sc(CH3NCH2)(N(CH3)2)2* + H*", "times": "5", "rev-vdW-DF2": [-0.55, 0.78, 5.7, 6.9, 7.7], "r²SCAN+rVV10": [-0.61, 0.82, 5.4, 6.6, 7.5], "optB88-vdW": [-0.59, 0.79, 5.7, 6.9, 7.7], "RPBE": [-0.46, 0.88, 4.7, 6.1, 7.0], "bonds_at_the_saddle": "C–H 1.60 Å", "log10_prefactor": 13.8}, {"step": "Sc(CH3NCH2)(N(CH3)2)2* → Sc(N(CH3)2)2* + CH3NCH2*", "times": "5", "note": "In DFT further bonds parted beyond its top.", "rev-vdW-DF2": [1.58, 1.84, -4.8, -1.5, 0.8], "r²SCAN+rVV10": [1.68, 1.94, -5.8, -2.3, 0.1], "optB88-vdW": [1.65, 1.86, -5.0, -1.6, 0.7], "RPBE": [1.34, 1.61, -2.3, 0.6, 2.6], "bonds_at_the_saddle": "Sc–C 3.20 Å", "log10_prefactor": 14.7}, {"step": "Sc(N(CH3)2)2* → Sc(CH3NCH2)(N(CH3)2)* + H*", "times": "5", "rev-vdW-DF2": [-0.44, 0.54, 8.7, 9.4, 10.0], "r²SCAN+rVV10": [-0.5, 0.67, 7.3, 8.3, 9.0], "optB88-vdW": [-0.49, 0.55, 8.6, 9.3, 9.9], "RPBE": [-0.41, 0.64, 7.6, 8.6, 9.2], "bonds_at_the_saddle": "C–H 1.59 Å", "log10_prefactor": 14.2}, {"step": "CH3NCH2* → CH3NCH2(g)", "times": "5", "rev-vdW-DF2": [1.74, 1.74, -1.5, 1.6, 3.9], "r²SCAN+rVV10": [1.85, 1.85, -2.7, 0.7, 3.0], "optB88-vdW": [1.81, 1.81, -2.3, 1.0, 3.3], "RPBE": [1.07, 1.07, 5.5, 7.5, 8.8], "log10_prefactor": 16.9}]}, {"dose": "SiCl4", "sum": "5 Sc(CH3NCH2)(N(CH3)2)* + 9/2 SiCl4(g) + 10 H* → Sc5Si3(s) + 10 CH3NCH2(g) + 3/2 SiCl2(g) + 15 HCl(g)", "steps": [{"step": "Sc(CH3NCH2)(N(CH3)2)* → Sc(N(CH3)2)* + CH3NCH2*", "times": "5", "rev-vdW-DF2": [1.66, 2.06, -8.5, -4.7, -2.0], "r²SCAN+rVV10": [1.78, 2.24, -10.5, -6.3, -3.4], "optB88-vdW": [1.68, 2.04, -8.3, -4.6, -1.9], "RPBE": [1.43, 2.05, -8.5, -4.7, -2.0], "bonds_at_the_saddle": "Sc–N 3.92 Å", "log10_prefactor": 13.4}, {"step": "SiCl4(g) → SiCl3* + Cl*", "times": "9/2", "note": "No minimum was found for SiCl4*, whose pieces stand for it.", "rev-vdW-DF2": [-4.11, 0.0, 4.8, 4.8, 4.7], "r²SCAN+rVV10": [-4.1, 0.0, 4.8, 4.8, 4.7], "optB88-vdW": [-4.31, 0.0, 4.8, 4.8, 4.7], "RPBE": [-3.07, 0.0, 4.8, 4.8, 4.7]}, {"step": "SiCl3* → SiCl2* + Cl*", "times": "9/2", "rev-vdW-DF2": [-1.28, 0.0, 12.3, 12.3, 12.3], "r²SCAN+rVV10": [-1.3, 0.01, 12.2, 12.3, 12.3], "optB88-vdW": [-1.31, 0.0, 12.3, 12.3, 12.3], "RPBE": [-1.18, 0.01, 12.2, 12.2, 12.3], "bonds_at_the_saddle": "Cl–Si 2.56 Å", "log10_prefactor": 12.3}, {"step": "Sc(N(CH3)2)* → Sc(CH3NCH2)* + H*", "times": "5", "rev-vdW-DF2": [-0.46, 0.61, 7.7, 8.6, 9.2], "r²SCAN+rVV10": [-0.51, 0.68, 7.0, 8.0, 8.7], "optB88-vdW": [-0.48, 0.64, 7.4, 8.4, 9.0], "RPBE": [-0.33, 0.71, 6.7, 7.7, 8.5], "bonds_at_the_saddle": "C–H 1.63 Å", "log10_prefactor": 14.0}, {"step": "Sc(CH3NCH2)* → Sc* + CH3NCH2*", "times": "5", "rev-vdW-DF2": [1.58, 1.85, -5.8, -2.4, 0.0], "r²SCAN+rVV10": [1.81, 2.03, -7.6, -3.9, -1.3], "optB88-vdW": [1.57, 1.82, -5.4, -2.1, 0.2], "RPBE": [1.43, 1.75, -4.6, -1.4, 0.8], "bonds_at_the_saddle": "Sc–C 3.11 Å", "log10_prefactor": 13.9}, {"step": "CH3NCH2* → CH3NCH2(g)", "times": "10", "values": "as above"}, {"step": "SiCl2* → SiCl* + Cl*", "times": "3", "rev-vdW-DF2": [-1.14, 0.02, 12.3, 12.3, 12.3], "r²SCAN+rVV10": [-1.32, 0.01, 12.4, 12.4, 12.4], "optB88-vdW": [-1.2, 0.01, 12.4, 12.4, 12.4], "RPBE": [-1.27, 0.0, 12.6, 12.6, 12.6], "bonds_at_the_saddle": "Si–Cl 2.60 Å", "log10_prefactor": 12.5}, {"step": "SiCl2* → SiCl2(g)", "times": "3/2", "rev-vdW-DF2": [3.24, 3.24, -17.0, -11.2, -7.1], "r²SCAN+rVV10": [3.43, 3.43, -19.1, -12.9, -8.6], "optB88-vdW": [3.29, 3.29, -17.5, -11.6, -7.5], "RPBE": [2.38, 2.38, -7.9, -3.7, -0.7], "log10_prefactor": 17.3}, {"step": "SiCl* → Cl* + Si*", "times": "3", "rev-vdW-DF2": [-1.16, 0.02, 11.9, 12.0, 12.0], "r²SCAN+rVV10": [-1.39, 0.0, 12.4, 12.4, 12.4], "optB88-vdW": [-1.19, 0.0, 12.1, 12.2, 12.2], "RPBE": [-1.32, 0.0, 12.6, 12.5, 12.5], "bonds_at_the_saddle": "Si–Cl 3.17 Å", "log10_prefactor": 12.2}, {"step": "Cl* + H* → HCl(g)", "times": "15", "note": "No minimum was found for HCl*, whose pieces stand for it.", "rev-vdW-DF2": [2.94, 2.94, -15.9, -10.5, -6.7], "r²SCAN+rVV10": [3.12, 3.12, -17.9, -12.1, -8.1], "optB88-vdW": [3.08, 3.08, -17.5, -11.8, -7.8], "RPBE": [2.57, 2.57, -12.0, -7.2, -3.9], "log10_prefactor": 15.3}, {"step": "Sc* → Sc(s)", "times": "5", "reaction_energy_eV": {"rev-vdW-DF2": -1.38, "r²SCAN+rVV10": -1.45, "optB88-vdW": -1.35, "RPBE": -1.39}}, {"step": "Sc(s) + Si* → ScSi(s)", "times": "5", "reaction_energy_eV": {"rev-vdW-DF2": -1.31, "r²SCAN+rVV10": -1.31, "optB88-vdW": -1.24, "RPBE": -1.1}}, {"step": "5/2 ScSi(s) → 1/2 Sc5Si3(s) + Si*", "times": "2", "reaction_energy_eV": {"rev-vdW-DF2": 0.71, "r²SCAN+rVV10": 0.66, "optB88-vdW": 0.61, "RPBE": 0.52}}]}]}, "competing_reactions": {"fastest_steps_of_each_reactant_and_ligand": {"Sc(N(CH3)2)3*": [{"step": "Sc(N(CH3)2)3* → Sc(CH3NCH2)(N(CH3)2)2* + H*", "values": "as above"}, {"step": "Sc(N(CH3)2)3* → Sc(N(CH3)2)2* + N(CH3)2*", "rev-vdW-DF2": [0.78, 0.94, 3.4, 5.1, 6.3], "r²SCAN+rVV10": [0.79, 1.04, 2.3, 4.2, 5.5], "optB88-vdW": [0.81, 0.96, 3.1, 4.9, 6.1], "RPBE": [0.58, 0.82, 4.6, 6.1, 7.1], "bonds_at_the_saddle": "Sc–N 4.00 Å", "log10_prefactor": 13.3}, {"step": "Sc(N(CH3)2)3* + H* → Sc(N(CH3)2)2* + HN(CH3)2*", "note": "Its top is the highest of several saddles.", "rev-vdW-DF2": [1.15, 1.74, -7.6, -4.0, -1.6], "r²SCAN+rVV10": [1.17, 1.77, -7.9, -4.3, -1.8], "optB88-vdW": [1.28, 1.85, -8.7, -4.9, -2.3], "RPBE": [0.9, 1.61, -6.1, -2.8, -0.5], "bonds_at_the_saddle": "Sc–N 3.33 Å, N–H 1.05 Å", "log10_prefactor": 11.3}, {"step": "Sc(N(CH3)2)3* → Sc(N(CH3)2)3(g)", "rev-vdW-DF2": [3.82, 3.82, -20.5, -13.5, -8.7], "r²SCAN+rVV10": [4.07, 4.07, -23.2, -15.7, -10.5], "optB88-vdW": [4.04, 4.04, -22.8, -15.4, -10.3], "RPBE": [1.7, 1.7, 2.1, 5.1, 7.2], "log10_prefactor": 20.1}], "H2*": [{"step": "H2* → H2(g)", "rev-vdW-DF2": [0.22, 0.22, 11.9, 12.1, 12.3], "r²SCAN+rVV10": [0.24, 0.24, 11.7, 11.9, 12.1], "optB88-vdW": [0.22, 0.22, 11.8, 12.1, 12.2], "RPBE": [0.05, 0.05, 13.0, 13.1, 13.1], "log10_prefactor": 14.0}, {"step": "H2* → 2 H*", "rev-vdW-DF2": [-0.55, 0.59, 7.3, 8.2, 8.8], "r²SCAN+rVV10": [-0.62, 0.59, 7.3, 8.1, 8.7], "optB88-vdW": [-0.6, 0.59, 7.3, 8.1, 8.7], "RPBE": [-0.55, 0.64, 6.7, 7.7, 8.3], "bonds_at_the_saddle": "H–H 1.36 Å", "log10_prefactor": 13.3}], "N(CH3)2*": [{"step": "N(CH3)2* → CH3NCH2* + H*", "rev-vdW-DF2": [0.26, 0.97, 4.3, 5.8, 6.9], "r²SCAN+rVV10": [0.28, 1.07, 3.2, 4.9, 6.1], "optB88-vdW": [0.25, 1.0, 4.0, 5.5, 6.6], "RPBE": [0.3, 1.15, 2.3, 4.2, 5.5], "bonds_at_the_saddle": "C–H 1.92 Å", "log10_prefactor": 14.3}]}, "the_precursor_alone": {"about": "One dose and purge of the precursor on the clean face at 400 °C, in rev-vdW-DF2's simulation.", "gases_given_off_less_taken_up_per_nm2": {"H2(g)": 2.9, "CH3NCH2(g)": 1.9, "[Sc(N(CH3)2)3]2(g)": -0.75, "Sc(N(CH3)2)3(g)": -0.55, "HCN(g)": 0.22}, "left_on_each_nm2": {"Sc(CH3NCH2)(N(CH3)2)*": 1.9, "C*": 0.26, "CN*": 0.095, "C2*": 0.062}, "one_of_its_routes": "[Sc(N(CH3)2)3]2(g) → 2 Sc(CH3NCH2)(N(CH3)2)* + 2 CH3NCH2(g) + 2 H2(g)", "steps": [{"step": "[Sc(N(CH3)2)3]2(g) → 2 Sc(N(CH3)2)3*", "values": "as above"}, {"step": "Sc(N(CH3)2)3* → Sc(CH3NCH2)(N(CH3)2)2* + H*", "times": "2", "values": "as above"}, {"step": "Sc(CH3NCH2)(N(CH3)2)2* → Sc(N(CH3)2)2* + CH3NCH2*", "times": "2", "values": "as above"}, {"step": "Sc(N(CH3)2)2* → Sc(CH3NCH2)(N(CH3)2)* + H*", "times": "2", "values": "as above"}, {"step": "CH3NCH2* → CH3NCH2(g)", "times": "2", "values": "as above"}, {"step": "2 H* → H2*", "times": "2", "rev-vdW-DF2": [0.55, 1.13, 2.1, 4.2, 5.7], "r²SCAN+rVV10": [0.62, 1.21, 1.3, 3.5, 5.1], "optB88-vdW": [0.6, 1.19, 1.5, 3.7, 5.2], "RPBE": [0.55, 1.19, 1.5, 3.7, 5.2], "bonds_at_the_saddle": "H–H 1.36 Å", "log10_prefactor": 14.1}, {"step": "H2* → H2(g)", "times": "2", "values": "as above"}]}, "by_thermodynamics": {"about": "Each reactant's most favourable overall reaction by itself or with the film, whatever its rate, among the calculated solids and this network's gases, by rev-vdW-DF2's free energy at 300 °C.", "Sc(N(CH3)2)3": {"reaction": "12 ScSi(s) + [Sc(N(CH3)2)3]2(g) → 8 ScH2(s) + 6 ScN(s) + 12 SiC(s) + 10 H2(g)", "electronic energy, and free energy at 200, 300 and 400 °C with each gas at 1 bar, in eV": {"rev-vdW-DF2": [-18.62, -25.18, -25.76, -26.37], "r²SCAN+rVV10": [-20.47, -27.03, -27.61, -28.22], "optB88-vdW": [-20.53, -27.1, -27.67, -28.29], "RPBE": [-9.55, -16.12, -16.69, -17.31]}, "agreement": "The functionals agree on the sign at 300 °C, where they differ by up to 10.98 eV, or 45% of its mean size."}, "SiCl4": {"reaction": "4/3 ScSi(s) + SiCl4(g) → 4/3 ScCl3(s) + 7/3 Si(s)", "electronic energy, and free energy at 200, 300 and 400 °C with each gas at 1 bar, in eV": {"rev-vdW-DF2": [-3.74, -2.86, -2.69, -2.53], "r²SCAN+rVV10": [-4.02, -3.14, -2.97, -2.81], "optB88-vdW": [-4.25, -3.38, -3.21, -3.04], "RPBE": [-2.5, -1.62, -1.45, -1.29]}, "agreement": "The functionals agree on the sign at 300 °C, where they differ by up to 1.76 eV, or 68% of its mean size."}, "H2": "none"}, "decomposition_in_the_gas": {"method": "Single points in Gaussian bases in our DFT code, on PBE0-D3(BJ) structures, for the single steps that a search with the learned potential OrbMol-v2 found likeliest. Saddles have transition-state theory's rates, and bonds that break without one a ceiling, from rejoining at every collision. The rates are for 10 Pa of the vapour in 100 Pa of N2, and are forward ones alone, so less is lost where the products rejoin. Surfaces, chains and routes of several steps aren't counted, and can be far faster. Against 5 measured rates of silanes' and aluminium alkyls' eliminations at high pressure, the rates were off by a mean factor of 18.1 in ωB97M-V, 19.8 in PBE0-D3(BJ) and 86.0 in r²SCAN-D4. As free-energy barriers, in ωB97M-V, 8 differences between them of over 0.2 eV (0.68 on average) were 29% off, and 100% had the right sign. So ωB97M-V missed our pass mark (tenfold, with differences under 50% off and 85% right in sign). No transition metal's rate was checked, nor the slowing at low pressure. These rates aren't in the simulation.", "Sc(N(CH3)2)3": {"fastest_at_400_°C": "Sc(N(CH3)2)3 → ScH(N(CH3)2)2 + CH3NCH2", "doubts": ["These are the rates of the route through single Sc(N(CH3)2)3 alone, and neither the vapour's rate nor a ceiling on it: at 300 °C it's mostly oligomers, which may decompose far faster by themselves."], "log10 of the calculated channels' forward rate per second at 200, 300 and 400 °C": {"ωB97M-V": [-8.9, -2.8, 1.4], "PBE0-D3(BJ)": [-10.2, -3.9, 0.6], "r²SCAN-D4": [-9.3, -3.1, 1.2], "ωB97M(2)": [-10.0, -3.7, 0.7], "CCSD(T)": [-9.9, -3.6, 0.8]}, "notes_on_the_results": {"doubts": ["The splitting of Sc2(N(CH3)2)6 isn't counted as decomposition. In ωB97M-V, under 0.1% of the formula units in 10 Pa are single Sc(N(CH3)2)3 at 100 °C, and under 0.1% at 400 °C. The total lacks their reactions with each other, and the oligomers' own channels."]}}, "SiCl4": {"fastest_at_400_°C": "SiCl4 → SiCl3 + Cl", "log10 of a ceiling on the calculated channels' forward rate per second at 200, 300 and 400 °C": {"ωB97M-V": [-33.7, -25.2, -19.3], "PBE0-D3(BJ)": [-31.8, -23.6, -18.0], "r²SCAN-D4": [-31.6, -23.5, -17.9], "ωB97M(2)": [-33.3, -24.9, -19.1], "CCSD(T)": [-32.7, -24.4, -18.6]}}, "H2": {"fastest_at_400_°C": "H2 → 2 H", "log10 of a ceiling on the calculated channels' forward rate per second at 200, 300 and 400 °C": {"ωB97M-V": [-39.8, -31.6, -25.8], "PBE0-D3(BJ)": [-38.0, -30.1, -24.5], "r²SCAN-D4": [-39.4, -31.3, -25.6], "ωB97M(2)": [-39.8, -31.6, -25.8], "CCSD(T)": [-40.2, -31.9, -26.1]}}}}, "simulated_growth": {"about": "Simulated every 25 °C. Growth is the metal's atoms a nm² in the last cycle, and counts from 0.15. It's unlimited, as in chemical vapour deposition, if it's over 30 or if a dose of the precursor by itself still deposits over a quarter as much after 200 to 1,900 s of it, on the shared steps, which lack any traps or routes that this cycle's add. That deposit may then still be changing, by tenfold or more. What one reactant deposits otherwise is named at about that share, and etching is a net loss of the metal. Such rates assume an endless supply of gas. Self-limited growth needn't be saturated, since the cycle may clear the residues that stop a reactant by itself. A window is where growth is self-limited, the metal's share of the deposit is within 9 at.% of the film's, the precursor doesn't go on depositing with its residues, and no foreign solid is named. One is named only if it's favoured at the end of every dose (in unlimited growth, of the precursor's), among the elements and the incomplete set of compounds, nearly all binary, that were calculated. The face also has to hold over one atom a nm² of each of its foreign elements, even if only in whole ligands, so a solid may be favoured within a window too. Of several, the one that gains most for each of its atoms is named, though another may be more stable. Wherever growth passed those tests as self-limited, up to five cycles were also run with the precursor's dose 100 times as long, and likewise with that of any co-reactant with Al or Zn. The precursor's part of a deposit is its metal, and that co-reactant's is all the rest. Unless that part was then under 4.5 atoms a nm², or under 7.5 times the usual growth, whole runs followed with the dose 10 and 100 times as long, and one that swings gives its mean. A rise from one length to the next is steep if each usual dose's length adds over 0.15 atoms a nm², and over a quarter of the usual growth. Growth doesn't count as self-limited where that part passes 45 atoms a nm² (80 for the precursor on a metal, with a co-reactant of Si or B, or with one of Al or Zn where the precursor alone deposits under 0.15) with or after a steep rise, even if it then levels off. Where the hundredfold dose gave under 45, but over 13.5 and over 22.5 times the usual growth, a dose 1,000 times as long was run too, which counts only if its own rise is steep. All those runs start from the clean face, which a longer dose can poison sooner, so a rise can be missed. The amounts are given up to 400 °C, and not for the further runs. All four functionals put every checked deposition from a halide, a carbonyl or RuO4 too far uphill, by about half of its enthalpy's mean size, so a lack of growth, or etching, may be false even where they agree.", "doubt": "Any metal from the precursor by itself grows at this compound face's rates, though it would soon cover the face, so such growth may be false. The precursor's carbon has no sink in the model's main runs, so any that stays shuts the face, and limits the growth by assumption. A lack of deposition by the precursor alone, or a window's upper end, is therefore no sign that it's stable. In the other limit, if its carbon can also become graphite with no barrier, which may be too easy, the precursor alone first goes on depositing at 425 °C in rev-vdW-DF2. Only bare C atoms and chains become graphite, so any other fragments can jam the face, and delay that by over 100 K. Near or below the simulated amounts of Cl* and N*, DFT's layers rebuild the face or react, so their saturation is unsure, and a real face may go on reacting.", "rev-vdW-DF2": {"outcomes": {"50 to 100 °C": "no growth of ScSi, with solid ScCl3 favoured", "125 to 250 °C": "no growth of ScSi, with solid C favoured", "275 to 400 °C": "no growth of ScSi, with solid ScN favoured", "450 °C": "growth, off the film's composition, with solid ScN favoured; the deposit rises steeply with a longer dose of Sc(N(CH3)2)3, to several layers; the precursor by itself deposits more if its residues can form Sc2C3", "475 °C": "growth, with solid ScN favoured; the deposit rises steeply with a longer dose of Sc(N(CH3)2)3, to several layers; the precursor by itself deposits more if its residues can form Sc2C3", "500 °C": "unlimited growth, with solid ScN favoured; the precursor by itself deposits more if its residues can form Sc2C3", "525 °C": "unlimited growth, off the film's composition, with solid ScN favoured; the precursor by itself deposits more if its residues can form ScN", "550 °C": "unlimited growth, off the film's composition, with solid ScN favoured; the precursor by itself deposits more if its residues can form Sc4C3", "575 to 650 °C": "unlimited growth, off the film's composition, with solid ScN favoured; the precursor by itself deposits more if its residues can form Sc2C"}, "°C": [100, 150, 200, 250, 300, 350, 400], "Sc in a cycle": [0, 0, 0, 0, 0.0057, 0.031, 0.15], "Si in a cycle": [0, 0, 0, 0, 0.0057, 0.018, 0.089], "Sc from the precursor alone, with no sink for its carbon": [0, 0, 0, 0, 0, 0.0077, 0.043], "the same if its residues can form solids": [0, 0, 0, 0, 0, 0.0078, 0.1], "Sc from the precursor alone, if its residues can form solids, and its carbon graphite, with no barrier": [0, 0, 0, 0, 0, 0.0078, 0.13], "still_changing_in_the_last_cycle": "350 °C", "earlier_cycles_that_did_grow_where_the_last_doesn't,_if_ten_or_more": {"375 °C": 20, "400 °C": 53}, "C left in broken ligands by its first dose": [3.0, 3.0, 3.0, 3.0, 3.4, 4.5, 4.3], "at_400_°C_where_the_cycles_give_no_growth": {"left_on_each_nm2": {"N*": 9.5, "Cl*": 6.5, "Sc(CH3NCH2)(N(CH3)2)*": 0.42, "CN*": 0.24}, "most_limiting_step": "Cl* + H* → HCl(g), in the dose and purge of SiCl4. Its barrier on the bare face is 2.94 eV. Made ten times faster both ways, it raises the growth a few cycles later from 0.15 to 0.25, the most of 38 tried that pile up no residue. Over the last 20 of 200 more cycles the mean growth is 0.25 with that haste, and 0.15 without."}}, "r²SCAN+rVV10": {"outcomes": {"50 °C": "no growth of ScSi, with solid ScCl3 favoured", "75 °C": "no growth of ScSi, with solid SiC favoured", "100 to 150 °C": "no growth of ScSi, with solid ScCl3 favoured", "175 °C": "no growth of ScSi, with solid C favoured", "200 to 225 °C": "no growth of ScSi, with solid SiC favoured", "250 to 275 °C": "no growth of ScSi, with solid C favoured", "300 to 450 °C": "no growth of ScSi, with solid ScN favoured", "475 °C": "unlimited growth, with solid ScN favoured", "500 °C": "unlimited growth, with solid ScN favoured; the precursor by itself deposits more if its residues can form Sc2C3", "525 to 550 °C": "growth, with solid ScN favoured; the deposit rises steeply with a longer dose of Sc(N(CH3)2)3, to several layers; the precursor by itself deposits more if its residues can form Sc2C3", "575 °C": "growth, with solid ScN favoured; a dose converts or removes nearly all of the main solid within reach, so the amounts may depend on that assumed depth; the deposit rises steeply with a longer dose of Sc(N(CH3)2)3, to several layers; the precursor by itself deposits more if its residues can form Sc2C3", "600 °C": "unlimited growth, off the film's composition, with solid ScN favoured; the precursor by itself deposits more if its residues can form ScN", "625 °C": "unlimited growth, off the film's composition, with solid ScN favoured; the precursor by itself deposits more if its residues can form Sc4C3", "650 °C": "unlimited growth, off the film's composition, with solid ScN favoured; the precursor by itself deposits more if its residues can form Sc2C"}, "°C": [100, 150, 200, 250, 300, 350, 400], "Sc in a cycle": [0, 0, 0, 0, 0, 0.0065, 0.041], "Si in a cycle": [0, 0, 0, 0, 0, 0.0065, 0.018], "Sc from the precursor alone, with no sink for its carbon": [0, 0, 0, 0, 0, 0, 0.0054], "Sc from the precursor alone, if its residues can form solids, and its carbon graphite, with no barrier": [0, 0, 0, 0, 0, 0, 0.0055], "C left in broken ligands by its first dose": [3.0, 3.0, 3.0, 3.0, 3.1, 3.8, 4.3], "at_400_°C_where_the_cycles_give_no_growth": {"left_on_each_nm2": {"Cl*": 6.8, "N*": 4.8, "Sc(CH3NCH2)(N(CH3)2)*": 1.3}}}, "optB88-vdW": {"outcomes": {"50 to 75 °C": "no growth of ScSi, with solid ScCl3 favoured", "100 to 250 °C": "no growth of ScSi, with solid C favoured", "275 to 425 °C": "no growth of ScSi, with solid ScN favoured", "450 °C": "unlimited growth, off the film's composition, with solid ScN favoured", "475 °C": "unlimited growth, off the film's composition, with solid ScN favoured; the precursor by itself deposits more if its residues can form Sc2C3", "500 °C": "unlimited growth, with solid ScN favoured; the precursor by itself deposits more if its residues can form Sc2C3", "525 °C": "unlimited growth, off the film's composition, with solid ScN favoured; the precursor by itself deposits more if its residues can form ScN", "550 to 650 °C": "unlimited growth, off the film's composition, with solid ScN favoured; the precursor by itself deposits more if its residues can form Sc4C3"}, "°C": [100, 150, 200, 250, 300, 350, 400], "Sc in a cycle": [0, 0, 0, 0, 0, 0.016, 0.046], "Si in a cycle": [0, 0, 0, 0, 0, 0.0097, 0.028], "Sc from the precursor alone, with no sink for its carbon": [0, 0, 0, 0, 0, 0.011, 0.11], "Sc from the precursor alone, if its residues can form solids, and its carbon graphite, with no barrier": [0, 0, 0, 0, 0, 0.011, 0.18], "still_changing_in_the_last_cycle": "400 °C", "earlier_cycles_that_did_grow_where_the_last_doesn't,_if_ten_or_more": {"375 °C": 18, "400 °C": 11}, "C left in broken ligands by its first dose": [3.0, 3.0, 3.0, 3.0, 3.2, 4.5, 4.5], "at_400_°C_where_the_cycles_give_no_growth": {"left_on_each_nm2": {"N*": 12, "Cl*": 6.7, "Sc(CH3NCH2)(N(CH3)2)*": 0.15, "CN*": 0.09}, "most_limiting_step": "Cl* + H* → HCl(g), in the dose and purge of SiCl4. Its barrier on the bare face is 3.08 eV. Made ten times faster both ways, it raises the growth a few cycles later from 0.045 to 0.069, the most of 36 tried that pile up no residue. Over the last 20 of 200 more cycles the mean growth is 0.068 with that haste, and 0.043 without."}}, "RPBE": {"outcomes": {"50 to 225 °C": "no growth of ScSi, with solid C favoured", "250 to 275 °C": "no growth of ScSi, with solid ScN favoured", "300 to 350 °C": "no growth of ScSi, with solid C favoured", "375 to 400 °C": "self-limited growth, with solid ScN favoured", "425 °C": "unlimited growth, off the film's composition, with solid C favoured", "450 °C": "unlimited growth, off the film's composition, with solid ScN favoured", "475 to 550 °C": "unlimited growth, with solid ScN favoured", "575 °C": "unlimited growth, off the film's composition, with solid ScN favoured", "600 °C": "unlimited growth, off the film's composition, with solid ScN favoured; the precursor by itself deposits more if its residues can form Sc2C", "625 °C": "unlimited growth, with solid ScN favoured; the precursor by itself deposits more if its residues can form Sc2C", "650 °C": "unlimited growth, with solid Sc4C3 favoured; the precursor by itself deposits more if its residues can form Sc2C"}, "°C": [100, 150, 200, 250, 300, 350, 400], "Sc in a cycle": [0, 0, 0, 0, 0, 0.07, 0.73], "Si in a cycle": [0, 0, 0, 0, 0, 0.07, 0.68], "Sc from the precursor alone, with no sink for its carbon": [0, 0, 0, 0, 0, 0.0083, 0.14], "Sc from the precursor alone, if its residues can form solids, and its carbon graphite, with no barrier": [0, 0, 0, 0, 0, 0.0083, 0.14], "C left in broken ligands by its first dose": [3.0, 3.0, 3.1, 3.4, 4.1, 4.1, 3.9], "at_350_°C_where_the_cycles_give_no_growth": {"left_on_each_nm2": {"Cl*": 4.3, "Sc(CH3NCH2)(N(CH3)2)*": 2.0}, "most_limiting_step": "Sc(CH3NCH2)(N(CH3)2)* → Sc(N(CH3)2)* + CH3NCH2*, in the dose and purge of SiCl4. Its barrier on the bare face is 2.05 eV. Made ten times faster both ways, it raises the growth a few cycles later from 0.07 to 0.41, the most of 18 tried that pile up no residue. Over the last 20 of 200 more cycles the mean growth is 0.41 with that haste, and 0.07 without."}}, "rev-vdW-DF2, if every adsorbate crowds every other": {"50 to 75 °C": "no growth of ScSi", "100 to 125 °C": "no growth of ScSi, with solid SiC favoured", "150 to 400 °C": "no growth of ScSi, with solid C favoured", "425 to 475 °C": "unlimited growth, off the film's composition, with solid ScN favoured; the precursor by itself deposits more if its residues can form Sc2C3", "500 °C": "unlimited growth, off the film's composition, with solid ScN favoured; the precursor by itself deposits more if its residues can form ScN", "525 °C": "unlimited growth, off the film's composition, with solid ScN favoured; the precursor by itself deposits more if its residues can form Sc4C3", "550 to 650 °C": "unlimited growth, off the film's composition, with solid ScN favoured"}, "rev-vdW-DF2, if a metal atom can join or leave the film with one halogen, as at a kink": {"50 to 100 °C": "no growth of ScSi, with solid ScCl3 favoured", "125 to 250 °C": "no growth of ScSi, with solid C favoured", "275 to 400 °C": "no growth of ScSi, with solid ScN favoured", "425 to 450 °C": "no growth of ScSi, with solid ScN favoured; the precursor by itself deposits more if its residues can form Sc2C3", "475 °C": "unlimited growth, with solid C favoured; the precursor by itself deposits more if its residues can form Sc2C3", "500 °C": "unlimited growth, with solid ScN favoured; the precursor by itself deposits more if its residues can form Sc2C3", "525 °C": "unlimited growth, with solid ScN favoured; the precursor by itself deposits more if its residues can form ScN", "550 °C": "unlimited growth, with solid ScN favoured; the precursor by itself deposits more if its residues can form Sc4C3", "575 to 650 °C": "unlimited growth, with solid ScN favoured; the precursor by itself deposits more if its residues can form Sc2C"}}, "one_simulated_cycle": {"about": "Cycle 66 of rev-vdW-DF2's simulation at 425 °C, on each nm². Only the largest amounts are given.", "doses": [{"dose": "Sc(N(CH3)2)3", "gases_given_off_less_taken_up": {"H2(g)": 1.0, "CH3NCH2(g)": 0.71, "HCN(g)": 0.42, "Sc(N(CH3)2)3(g)": -0.3, "[Sc(N(CH3)2)3]2(g)": -0.15, "N2(g)": 0.067, "C2H2(g)": 0.0091}, "left_after_its_purge": {"N*": 8.6, "Cl*": 5.8, "Sc(CH3NCH2)(N(CH3)2)*": 0.6, "C2*": 0.39, "ScCl3*": 0.26, "C*": 0.14}, "change_in_solids": {"ScSi(s)": -0.063, "Sc5Si3(s)": 0.021}}, {"dose": "SiCl4", "gases_given_off_less_taken_up": {"HCl(g)": 1.6, "SiCl4(g)": -1.1, "SiCl2(g)": 0.93, "H2(g)": 0.28, "ScCl3(g)": 0.26, "N2(g)": 0.11, "HCN(g)": 0.096}, "left_after_its_purge": {"N*": 8.4, "Cl*": 6.9, "C2*": 0.58, "CN*": 0.42, "Sc(CH3NCH2)(N(CH3)2)*": 0.36, "C*": 0.2}, "change_in_solids": {"ScSi(s)": 0.16}}, {"dose": "H2", "gases_given_off_less_taken_up": {"C2H2(g)": 0.6, "HCl(g)": 0.24, "HCN(g)": 0.12, "CH4(g)": 0.11, "C2H4(g)": 0.079, "H2(g)": 0.04, "N2(g)": 0.037}, "left_after_its_purge": {"N*": 8.8, "Cl*": 6.2, "C2*": 0.37, "CN*": 0.29, "ScCl3*": 0.15, "Sc(CH3NCH2)(N(CH3)2)*": 0.15}, "change_in_solids": {"ScSi(s)": -0.095, "Sc5Si3(s)": 0.032}}]}, "simulated_window_up_to_400_°C": {"rev-vdW-DF2": "none", "r²SCAN+rVV10": "none", "optB88-vdW": "none", "RPBE": "none", "agreement": "No functional has one.", "rev-vdW-DF2, if every adsorbate crowds every other": "none", "rev-vdW-DF2, if the steps whose tops weren't found have no barrier": "none", "rev-vdW-DF2, if a metal atom can join or leave the film with one halogen, as at a kink": "none", "self-limited growth, without the window's other conditions": {"rev-vdW-DF2": "none", "r²SCAN+rVV10": "none", "optB88-vdW": "none", "RPBE": "375 to 400 °C"}}}